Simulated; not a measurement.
{"material": "amorphous Ge₃₁S₃₆Se₃₃", "nominal_atomic_percent": {"Ge": 31.0, "S": 36.0, "Se": 33.0}, "how_its_cells_were_made": "A learned potential (a NEP) cooled 6 melts of about 100 atoms (starting temperature 1200 K) at 0.7 K/ps, under 0.3 GPa, and another, PET-MAD, annealed them. VASP, in r²SCAN+rVV10 without spin, then relaxed each glass's atoms and volume at 0 K. The melts were cooled under a load, which was chosen to bring six trial glasses near their measured densities. So fast a quench leaves more disorder than a real glass has, and the composition may really crystallise or unmix.", "cell": "Number 4 of 6. One cell's values scatter about the glass's.", "atoms_in_the_cell": {"Ge": 31, "S": 36, "Se": 33}, "structure": {"method": "A learned potential's quench, last relaxed in r²SCAN+rVV10 by our DFT code.", "cubic_cell_side_angstrom": 14.482, "positions_angstrom": {"Ge": [[4.78, 12.22, 12.55], [11.05, 1.93, 9.32], [8.58, 11.65, 7.16], [7.57, 0.76, 0.52], [4.96, 0.36, 10.03], [14.28, 12.75, 2.06], [9.08, 6.27, 13.49], [5.3, 6.43, 4.93], [7.51, 7.41, 10.29], [2.42, 12.51, 10.9], [12.35, 10.79, 14.31], [1.67, 8.08, 12.61], [12.82, 5.0, 9.98], [14.34, 10.35, 11.61], [6.94, 12.34, 0.88], [13.49, 0.1, 4.93], [11.82, 7.0, 4.31], [1.3, 11.86, 4.3], [12.36, 7.15, 7.27], [2.62, 8.27, 3.96], [6.04, 3.76, 4.14], [6.2, 12.32, 5.55], [0.62, 5.15, 3.89], [10.62, 8.86, 1.21], [4.97, 6.28, 8.37], [7.43, 3.56, 0.91], [5.47, 1.03, 6.56], [4.31, 3.4, 8.8], [11.17, 14.08, 7.6], [9.52, 8.67, 8.4], [2.18, 6.38, 0.97]], "S": [[10.59, 11.12, 1.17], [13.02, 8.41, 5.55], [1.04, 10.07, 13.48], [13.79, 11.13, 3.52], [9.3, 9.65, 6.43], [4.53, 13.77, 5.53], [9.83, 1.39, 7.52], [11.76, 13.29, 5.62], [13.36, 0.19, 2.7], [0.26, 12.25, 10.52], [8.12, 5.64, 0.93], [3.6, 2.07, 7.15], [4.36, 2.4, 10.78], [8.83, 2.07, 1.83], [13.95, 5.93, 8.26], [6.24, 4.44, 8.29], [5.72, 10.96, 14.09], [5.3, 7.58, 10.11], [10.97, 4.14, 9.1], [12.73, 0.48, 8.93], [3.86, 8.14, 13.19], [7.31, 5.59, 4.49], [6.98, 2.38, 13.55], [2.02, 12.7, 2.35], [5.14, 7.75, 6.7], [6.4, 11.42, 7.6], [7.51, 5.92, 11.95], [4.63, 7.65, 3.22], [8.6, 13.43, 14.26], [5.47, 3.54, 1.99], [4.19, 4.52, 5.11], [2.89, 13.37, 12.92], [8.52, 6.67, 8.44], [11.68, 8.47, 8.91], [1.94, 4.54, 2.19], [13.68, 12.59, 14.41]], "Se": [[11.15, 5.12, 13.29], [2.87, 5.27, 8.8], [1.64, 6.68, 5.4], [0.74, 3.29, 5.41], [4.27, 6.3, 14.32], [12.89, 8.62, 0.63], [7.1, 1.88, 5.04], [9.9, 7.84, 3.2], [11.99, 10.59, 11.97], [2.69, 10.26, 5.35], [10.82, 5.79, 6.09], [13.65, 2.8, 12.72], [6.33, 13.76, 11.64], [8.41, 13.12, 5.3], [14.45, 3.37, 10.59], [5.68, 10.8, 3.77], [8.51, 9.57, 10.36], [2.98, 13.91, 9.1], [13.06, 5.67, 2.79], [12.36, 0.87, 12.4], [7.69, 10.85, 2.56], [6.74, 0.65, 8.49], [10.04, 12.39, 8.87], [5.74, 14.22, 1.64], [0.67, 8.44, 10.46], [3.93, 10.69, 10.93], [1.51, 8.48, 1.92], [0.97, 13.63, 5.88], [10.28, 1.51, 11.56], [12.23, 6.53, 11.73], [0.67, 6.22, 13.63], [13.09, 2.36, 5.63], [9.11, 8.59, 13.88]]}}, "density": {"method": "The volume that VASP's r²SCAN+rVV10 gave after the learned potential's quench.", "known_error": "It was about 4% under the measured density in 32 chalcogenide glasses and films.", "g_per_cm3": 3.29}, "thermal_conductivity": {"method": "Calculated by the harmonic theory of Allen and Feldman, in r²SCAN+rVV10 without spin, by our plane-wave PAW DFT code. That relaxed the cell's atoms again at its volume, to 0.003 eV/Å, and found its force constants by perturbation theory, at 300 eV and Γ. They were interpolated to 4×4×4 wavevectors, with the long-ranged forces of the Born charges. A mode's diffusivity sums its couplings to the others by the heat flux, and we gave that sum's delta function a Gaussian's standard deviation of 0.55 meV, which is four spacings of the lower half of the modes. The modes have Bose–Einstein statistics, and the structure is frozen at every temperature. Anharmonicity, the long free paths of sound waves, any electrons' heat and a film's interfaces are left out.", "known_error": "It usually reads low, and it failed its check on changes. For about 35 chalcogenide glasses and films at room temperature, it gave a median of about 0.75 of the measured value, and 0.6 to 1.15 for eight in ten. Most bulk selenides read about 0.7, as did Ge₂Sb₂Te₅, the best-measured film, while one laboratory's films and two Te-rich glasses mostly read high. It followed the changes among bulk Ge–Ga–Se glasses, but among like tellurides it did worse than assuming none. Other temperatures are unchecked, and many such glasses soften or crystallise below 600 K.", "at_300_k_w_per_m_k": 0.144, "along_x_y_and_z_at_300_k_w_per_m_k": [0.107, 0.168, 0.157], "by_temperature_w_per_m_k": {"100 K": 0.122, "150 K": 0.133, "200 K": 0.139, "250 K": 0.142, "300 K": 0.144, "400 K": 0.146, "500 K": 0.147, "600 K": 0.148}}, "dielectric_response": {"method": "Perturbation theory in r²SCAN+rVV10 by our DFT code, on one shifted k-point, with the ions' part from the harmonic modes at Γ. One soft mode can dominate that part in a cell.", "known_error": "These weren't checked against measurements, and defect levels in a quenched cell's gap can inflate them. In 99 chalcogenide cells the electronic constant was a median 6% above that of a method in VASP, and the static one 9%.", "electronic_dielectric_constant": 4.75, "static_dielectric_constant": 6.17, "mean_born_charges_e": {"Ge": 2.38, "S": -1.31, "Se": -0.81}}, "run_times": ["r²SCAN+rVV10 relaxation, perturbation theory with a field and Allen–Feldman sums in our DFT code (100 atoms): 767 s on 16 vCPUs (AMD EPYC)."]}